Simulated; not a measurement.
{"formula": "Mo3S3I", "space_group": "R-3", "property": "electric field gradients and quadrupole couplings", "method": {"name": "r²SCAN", "program": "dft", "known_error": "In our tests on 74 crystals, none a known magnet or with a U, 83 quadrupole couplings lay typically 10% from the measured ones, but small ones can be far off, and in four salts with nearly degenerate d orbitals Fe's Mössbauer splittings were mostly 1.6 to 3 times too large."}, "notes": ["The gradients are for atoms at rest. Vzz is the tensor's principal value of largest size. A coupling is the size of eQVzz/h, for the isotope's tabulated quadrupole moment Q (Stone, IAEA, INDC(NDS)-0833, 2021).", "Spin–orbit coupling is left out, which can move the gradients at and beside I. In our tests it moved some heavy elements' by next to nothing, and Bi's in Bi₂Se₃ by over half.", "The gradients are those of the magnetic state, whose order, uneven filling of the orbitals or slight distortion can give a site a gradient or an asymmetry that the structure's symmetry forbids. Where it makes a site's atoms differ, the largest is given. An NQR line leaves out the hyperfine field of that order, which would split it."], "caution": "Some of these results are doubtful; see the notes after them.", "structure": {"cell": {"a": 9.816, "c": 10.514}, "sites": [["Mo", "18f", 0.0107, 0.1652, 0.3975], ["S", "18f", 0.0341, 0.392, 0.2616], ["I", "6c", 0, 0, 0.1775]], "relaxed_in": "r²SCAN", "starting_structure": "a calculated one from the Materials Cloud three-dimensional crystals database, as copied in the data set Massive Atomic Diversity"}, "values": {"sites": {"Mo": {"Vzz_1e21_V_per_m2": 3.43, "asymmetry": 0.29, "isotope": "95Mo", "quadrupole_coupling_size_MHz": 1.82, "highest_NQR_line_MHz": 0.538}, "S": {"Vzz_1e21_V_per_m2": -3.16, "asymmetry": 0.59, "isotope": "33S", "quadrupole_coupling_size_MHz": 5.31, "highest_NQR_line_MHz": 2.81}, "I": {"Vzz_1e21_V_per_m2": 20.4, "asymmetry": 0.0, "Vzz_axis": "along c", "isotope": "127I", "quadrupole_coupling_size_MHz": 339, "highest_NQR_line_MHz": 102}}}, "ground_state": {"method": "r²SCAN", "program": "dft", "energy_above_hull_meV_per_atom": 14, "magnetic_order": "ferromagnetic", "kind_of_order_is_decided_in_this_method": false}, "notes_on_the_results": {"notes": ["By Löwdin's projections, I's p orbital along the axis of Vzz holds 1.59 electrons, and the two across it 1.71 each on average. These counts move charge from anions to cations, so they compare only between sites with like neighbours, and to about 0.03 electron. In our tests an imbalance of under 0.2 electron followed the gradient poorly.", "At Mo and S, a coarser mesh of k-points may change the gradient by up to a quarter, or by 0.04 × 10²¹ V/m² where it is small.", "The remaining notes are on the crystal's structure and ground state.", "The magnetic order is undecided, since the lowest states are too close to rank with confidence. DFT often gives a metal weak moments that the real one lacks, so this one's may not be real."]}, "run_times": {"this_property": ["r²SCAN single point with electric field gradients, 2 runs (14 atoms, spin-polarised): 38 s (320 k-points) and 54 s (648 k-points) on 16 vCPUs (AMD EPYC).", "r²SCAN single point (14 atoms, 320 k-points, spin-polarised): 47 s on 16 vCPUs (AMD EPYC).", "Together these used 37 vCPU-minutes."]}}